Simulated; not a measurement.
{"formula": "Rb2CoAuO4", "space_group": "Amm2", "property": "magnetic ground state among collinear orders", "method": {"name": "r²SCAN+U (U = 2.3 eV on Co)", "program": "dft", "known_error": "On oxides and halides with a U in our tests, it told rightly whether a magnet has a net moment or is an antiferromagnet in 158 of 184, missed measured ordered moments by 0.3 μB on average, and gave an order to 10 of 11 that really have none. Its competing phases and elements may have used any of our builds. Put on one zero, their energies agreed within 0.13 meV per atom in nine of ten, but about one magnetic run in fifty ended in another state."}, "notes": ["The moments are spins alone, and a site's is that within a sphere whose radius is about 0.4 of its atom's shortest bond.", "A label such as O2 counts that element's sites, in the structure's order.", "The values with spin–orbit coupling rest on a further run, with no atom moved and the spins started along c. All the others leave it out.", "In our tests on oxides, the gap in r²SCAN with a U missed measured ones by 0.5 eV on average, and was about as often too wide as too narrow."], "caution": "Some of these results are doubtful; see the notes after them.", "values": {"magnetic_order": "antiferromagnetic", "kind_of_order_is_decided_in_this_method": true, "net_moment_μB_per_formula_unit": 0.0, "site_moments_μB": {"Co": [1.7, -1.7], "O2": [0.03, -0.03]}, "with_spin_orbit": {"sizes_of_spin_moments_μB": {"Co": 1.69}}, "without_it_on_the_same_k_points": {"sizes_of_spin_moments_μB": {"Co": 1.7}}, "list_of_orders": [{"order": "the ground state's order (spins opposed in all of the Co–Co pairs at 4.72 Å, all at 5.77 Å and half at 6.52 Å)", "energy_meV_per_magnetic_atom": -1.8}, {"order": "spins opposed in none of the Co–Co pairs at 4.72 Å, all at 5.77 Å and all at 6.52 Å", "energy_meV_per_magnetic_atom": -1.6}, {"order": "spins opposed in none of the Co–Co pairs at 4.72 Å, all at 5.77 Å and none at 6.52 Å", "energy_meV_per_magnetic_atom": -1.6}, {"order": "spins opposed in all of the Co–Co pairs at 4.72 Å, none at 5.77 Å and half at 6.52 Å", "energy_meV_per_magnetic_atom": -0.2}, {"order": "parallel spins", "energy_meV_per_magnetic_atom": 0}]}, "structure": {"cell": {"a": 5.769, "b": 4.718, "c": 12.159}, "sites": [["Rb", "2a", 0, 0, 0], ["Rb", "2b", 0.5, 0, 0.3963], ["Co", "2a", 0, 0, 0.6992], ["Au", "2b", 0.5, 0, 0.6947], ["O", "4c", 0.2264, 0, 0.5934], ["O", "4c", 0.2352, 0, 0.8008]], "relaxed_in": "r²SCAN+U (U = 2.3 eV on Co)", "starting_structure": "a calculated one from the Open Quantum Materials Database"}, "ground_state": {"method": "r²SCAN+U", "program": "dft", "energy_above_hull_meV_per_atom": 0}, "notes_on_the_results": {"notes": ["By their coarse meshes of k-points, the list's energies can be several meV off.", "Spins are opposed in all of the Co–Co pairs at 4.72 Å and in all at 5.77 Å. The spins form alternating (111) layers, 3.5 Å apart.", "This is the lowest state found from 11 collinear starts. The list's distances and energies, per Co, are from rougher runs with fewer k-points, on the structure relaxed from parallel spins. With the full k-points, and relaxed only where that promised a gain, this state lies 1.8 meV per Co below parallel spins. Relaxing this order promised next to no gain, so its structure is the one to which the parallel start relaxed. The list leaves out further states, from 0.0 up.", "The electrons with a U may settle in several states, and this is the lowest that a search found in this cell. A run that starts from free atoms' orbitals, with high parallel spins, ends instead in another insulating state with moments of 2.9 μB. That lies 117 meV per atom above the lowest state that a search of the orbitals finds, with both on a starting guess that a learned potential had relaxed and DFT hadn't."]}}